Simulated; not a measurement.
{"formula": "C16H12N2S2", "space_group": "P2_1/m", "property": "band gap", "method": {"name": "HSE06, without phonons or spin–orbit coupling, but for the values that name the coupling", "program": "dft", "known_error": ""}, "notes": ["Coordinates of k are in the reciprocal axes of the conventional cell."], "values": {"band_gap_eV": 2.46, "gap_type": "direct", "valence_top_at": "zone-boundary point k = (0.5, 0, 0)", "conduction_bottom_at": "zone-boundary point k = (0.5, 0, 0)", "least_direct_gap_eV": 2.46, "band_gap_with_spin_orbit_eV": 2.46}, "structure": {"cell": {"a": 5.174, "b": 18.167, "c": 7.015, "beta": 110.22}, "sites": [["C", "2e", -0.003, 0.25, 0.2292], ["C", "2e", 0.8648, 0.25, 0.372], ["C", "4f", 0.0115, 0.1183, 0.215], ["C", "4f", 0.0721, 0.1856, 0.1485], ["C", "4f", 0.1201, 0.6172, 0.6386], ["C", "4f", 0.1938, 0.6805, 0.5613], ["C", "4f", 0.2059, 0.2113, 0.0085], ["C", "4f", 0.3345, 0.1758, 0.8879], ["C", "4f", 0.4668, 0.5625, 0.2819], ["H", "4f", 0.0597, 0.0666, 0.1577], ["H", "4f", 0.1621, 0.5641, 0.5847], ["H", "4f", 0.2954, 0.6786, 0.4493], ["H", "4f", 0.2617, 0.5865, 0.2193], ["H", "4f", 0.4251, 0.0848, 0.5673], ["H", "4f", 0.4514, 0.5028, 0.2877], ["N", "4f", 0.4558, 0.2133, 0.7781], ["S", "4f", 0.34, 0.0796, 0.8824]], "relaxed_in": "r²SCAN+rVV10", "starting_structure": "a measured one from the Crystallography Open Database"}, "ground_state": {"method": "r²SCAN+rVV10", "program": "dft", "energy_above_hull_meV_per_atom": 219, "band_gap_eV": 1.85, "magnetic_order": "none"}, "notes_on_the_results": {"notes": ["Spin–orbit coupling doesn't change the gap in r²SCAN on this structure, and so is taken not to change HSE06's."]}, "run_times": {"this_property": ["HSE06 single point with band energies (64 atoms, 20 k-points, bands at 6 k-points): 31 s on 32 vCPUs (Intel Xeon).", "r²SCAN single point, 2 runs (64 atoms): 6 s (20 k-points) and 16 s (84 k-points) on 16 vCPUs (AMD EPYC).", "r²SCAN single point with band energies, 2 runs (64 atoms, 20 k-points): 5 s (bands at 5 k-points) and 16 s (bands at 52 k-points) on 16 vCPUs (AMD EPYC).", "r²SCAN+SOC single point with band energies (64 atoms, 20 k-points, with a search for the band edges over many further k-points): 26 s on 16 vCPUs (AMD EPYC).", "Together these used 35 vCPU-minutes.", "Of these, the runs added for a study of the band edges with spin–orbit coupling (methods run: r²SCAN, r²SCAN+SOC) used 18 vCPU-minutes.", "A calculation may also rest on runs that weren't added for it."]}}